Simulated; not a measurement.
{"formula": "Ba2MnIrO6", "space_group": "Fm-3m", "property": "Bader charges", "method": {"name": "r²SCAN+U (U = 1.7 eV on Mn), with Bader's analysis of the density", "program": "our DFT code", "known_error": "In our tests on over 100 crystals, our DFT code's and VASP's mean charges of an element differed by 0.01 e in the median, and by about 0.3 e at most, in perchlorates, where our DFT code's match a calculation with all the electrons."}, "notes": ["A Bader charge is not an oxidation state: in a salt it's usually smaller, and in an alloy it also counts how the atoms share the space.", "Our own script averages the atoms' charges, and gives any maximum of the density on a bond between two like atoms of a non-metal or metalloid to those atoms.", "The values leave out spin–orbit coupling.", "The remaining notes are on the crystal's structure and ground state.", "With spin–orbit coupling a gap in r²SCAN+U is usually too narrow, so it needn't be nearer the real one than the gap without.", "The magnetic orders were compared without spin–orbit coupling, which is strong on Ir, and can change which is lowest.", "r²SCAN+U can choose the wrong magnetic order, or give one to a crystal that really has none."], "caution": "The crystal's structure or ground state is in some doubt; see the notes after the results.", "values": {"mean_charges_e": {"Ba": 1.6, "Mn": 1.62, "Ir": 2.21, "O": -1.17}, "mean_basin_volumes_Å3": {"Ba": 21.4, "Mn": 9.0, "Ir": 10.4, "O": 12.3}}, "structure": {"cell": {"a": 8.161}, "sites": [["Ba", "8c", 0.25, 0.25, 0.25], ["Mn", "4a", 0, 0, 0], ["Ir", "4b", 0.5, 0.5, 0.5], ["O", "24e", 0.2622, 0, 0]], "relaxed_in": "r²SCAN+U (U = 1.7 eV on Mn)", "starting_structure": "a calculated one from the Alexandria database"}, "ground_state": {"method": "r²SCAN+U", "program": "our DFT code", "energy_above_hull_meV_per_atom": 21, "magnetic_order": "ferrimagnetic"}, "notes_on_the_results": {"notes": ["The remaining notes are on the crystal's structure and ground state.", "The crystal has moments on Ir, which has no U, and in our tests on such compounds so narrow a gap in r²SCAN+U was typically a seventh of HSE06's."]}, "run_times": {"this_property": ["Our DFT code, r²SCAN+U single point with Bader charges (10 atoms, 8×8×8 k-mesh, spin-polarised): 29 s on 4 vCPUs (AMD EPYC)."]}}